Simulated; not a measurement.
{"formula": "CaCuIn3", "space_group": "Pnma", "property": "Bader charges", "method": {"name": "r²SCAN, with Bader's analysis of the density", "program": "our DFT code", "known_error": "In our tests on over 100 crystals, our DFT code's and VASP's mean charges of an element differed by 0.01 e in the median, and by about 0.3 e at most, in perchlorates, where our DFT code's match a calculation with all the electrons."}, "notes": ["Sites are numbered by element in the order of the structure's list, and are given only where an element's atoms differ by 0.05 e or more.", "A Bader charge is not an oxidation state: in a salt it's usually smaller, and in an alloy it also counts how the atoms share the space.", "Our own script averages the atoms' charges, and gives any maximum of the density on a bond between two like atoms of a non-metal or metalloid to those atoms.", "Electrons between the atoms, as in an electride, count as an atom's unless the density has a maximum there."], "values": {"mean_charges_e": {"Ca": 1.36, "Cu": -0.53, "In": -0.28}, "charges_of_unlike_sites_e": {"In1": -0.15, "In2": -0.34, "In3": -0.34}, "mean_basin_volumes_Å3": {"Ca": 15.6, "Cu": 17.6, "In": 27.2}}, "structure": {"cell": {"a": 8.931, "b": 4.398, "c": 11.705}, "sites": [["Ca", "4c", 0.1877, 0.25, 0.0019], ["Cu", "4c", 0.1112, 0.25, 0.6386], ["In", "4c", 0.0629, 0.25, 0.4132], ["In", "4c", 0.3617, 0.25, 0.2896], ["In", "4c", 0.3927, 0.25, 0.7049]], "relaxed_in": "r²SCAN", "starting_structure": "a calculated one from the Alexandria database"}, "ground_state": {"method": "r²SCAN", "program": "our DFT code", "energy_above_hull_meV_per_atom": 43, "magnetic_order": "none"}, "run_times": {"this_property": ["Our DFT code, r²SCAN single point with Bader charges (20 atoms, 192 k-points): 57 s on 16 vCPUs (Intel Xeon)."]}}